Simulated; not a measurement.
{"formula": "Y6Ge2SbTe3", "space_group": "C2/m", "property": "relaxed structure and formation energy", "method": {"name": "r²SCAN+rVV10", "program": "dft"}, "notes": ["A learned potential took the relaxation's first steps, and DFT finished it. No distortion of lower symmetry was looked for, except any that an order of spins or orbitals brings, so the crystal may be unstable against one.", "The values with spin–orbit coupling rest on a further run, with no atom moved. All the others leave it out.", "The hull is built from a list of measured and predicted phases of these elements, in the same method. Most of those were relaxed by a learned potential and then loosely by DFT, which in a few left the potential's cell as it was.", "In our tests the cohesive energies of 22 transition metals missed by 0.4 eV per atom on average, and a compound carries its elements' errors in proportion.", "The states at the Fermi level are averaged over about 0.1 eV.", "A label such as Y1 counts that element's sites, in the structure's order.", "The formation energy is relative to hcp Y (ferromagnetic in r²SCAN+rVV10, unlike the real metal; the moments lower that metal by about 40 meV per Y atom), diamond Ge, rhombohedral Sb and trigonal Te.", "Our list of phases has no other structure of this formula, so none was compared."], "structure": {"cell": {"a": 18.8, "b": 4.27, "c": 8.648, "beta": 103.9}, "sites": [["Y", "4i", 0.1673, 0, 0.1089], ["Y", "4i", 0.1743, 0, 0.5671], ["Y", "4i", 0.4889, 0, 0.7497], ["Ge", "4i", 0.3324, 0, 0.6651], ["Sb", "2a", 0, 0, 0], ["Te", "2c", 0, 0, 0.5], ["Te", "4i", 0.3366, 0, 0.1664]], "relaxed_in": "r²SCAN+rVV10", "before_relaxation": {"source": "a calculated one from the Alexandria database", "space_group": "C2/m", "cell": {"a": 18.866, "b": 4.294, "c": 8.697, "beta": 103.81}, "sites": [["Y", "4i", 0.1675, 0, 0.1091], ["Y", "4i", 0.1739, 0, 0.5673], ["Y", "4i", 0.4892, 0, 0.7496], ["Ge", "4i", 0.3322, 0, 0.6648], ["Sb", "2a", 0, 0, 0], ["Te", "2c", 0, 0, 0.5], ["Te", "4i", 0.3367, 0, 0.1662]]}}, "values": {"formation_energy_eV_per_atom": -1.482, "energy_above_hull_meV_per_atom": 0, "cohesive_energy_eV_per_atom": 5.19, "band_gap_eV": 0.0, "states_at_fermi_level_per_eV_per_atom": 0.2, "unenhanced_sommerfeld_coefficient_mJ_per_K2_per_mol_of_atoms": 0.47, "density_g_per_cm3": 5.83, "volume_Å3_per_atom": 28.08, "magnetic_order": "none", "formation_energy_with_spin_orbit_eV_per_atom": -1.478, "band_gap_with_spin_orbit_eV": 0.0, "states_at_fermi_level_with_spin_orbit_per_eV_per_atom": 0.2, "dimensions_of_bonding": 3, "is_polar": false, "nearest_neighbours_Å": {"Y–Ge": 2.86, "Y–Sb": 3.01, "Y–Te": 3.08}, "neighbours": {"Y1": "2 Ge at 2.89 Å, 1 Sb at 3.06 Å and 3 Te (1 at 3.10 and 2 at 3.19 Å)", "Y2": "3 Ge (1 at 2.89 and 2 at 2.91 Å) and 3 Te (2 at 3.18 and 1 at 3.19 Å)", "Y3": "1 Ge at 2.86 Å, 2 Sb at 3.01 Å and 3 Te (2 at 3.08 and 1 at 3.18 Å)", "Ge": "6 Y (1 at 2.86, 3 at 2.89 and 2 at 2.91 Å) [octahedron, angles 85 to 95°]", "Sb": "6 Y (4 at 3.01 and 2 at 3.06 Å) [octahedron, angles 84 to 96°]", "Te1": "6 Y (4 at 3.08 and 2 at 3.19 Å) [TeY₆ octahedron, angles 84 to 96°]", "Te2": "6 Y (1 at 3.10, 3 at 3.18 and 2 at 3.19 Å) [TeY₆ octahedron, angles 83 to 96°]"}, "shortest_distances_of_other_pairs_Å": {"Y–Y": 3.93}, "lowest_mixture_of_other_formulas": [{"formula": "Y8Ge3SbTe4", "space_group": "R-3m", "share_of_atoms": 0.727, "formation_energy_eV_per_atom": -1.469, "structure_is_from": "Alexandria"}, {"formula": "Y3GeTe2", "space_group": "C2/m", "share_of_atoms": 0.182, "formation_energy_eV_per_atom": -1.526, "structure_is_by_analogy": true}, {"formula": "Y6Sb5Te", "space_group": "C2/m", "share_of_atoms": 0.091, "formation_energy_eV_per_atom": -1.47, "structure_is_from": "Alexandria"}], "energy_above_that_mixture_meV_per_atom": -2}, "notes_on_the_results": {"notes": ["Through its 3 Te, each Y shares edges with 3 Y, and corners with 9 Y (Y–Te–Y 83 to 180°). That count leaves out Ge and Sb.", "The relaxed crystal is itself among the listed phases, one from Alexandria.", "No lower state came from starting with parallel spins."], "on_the_method": {"known_error": "On compounds with a large volume per atom in our tests, it missed measured formation enthalpies by 0.06 eV per atom and volumes by 1.7% on average. Its competing phases and elements may have used any of our builds. Put on one zero, their energies agreed within 0.13 meV per atom in nine of ten, but about one magnetic run in fifty ended in another state."}}, "run_times": {"relaxation_and_ground_state": ["The learned potential PET-MAD, first guess at the structure, which DFT may not use (12 atoms): 17 s on 4 vCPUs (AMD EPYC).", "r²SCAN+rVV10 single point (12 atoms, 36 k-points, spin-polarised): 20 s on 4 vCPUs (AMD EPYC).", "r²SCAN+rVV10 single point, 4 runs (12 atoms): from 7 s (96 k-points, light settings) to 15 s (288 k-points) on 16 vCPUs (AMD EPYC), summing to 43 s.", "r²SCAN+rVV10 relaxation (12 atoms, 135 k-points, 5 steps): 17 s on 16 vCPUs (AMD EPYC).", "r²SCAN+rVV10 single point with band energies (12 atoms, 135 k-points, bands at 196 k-points): 18 s on 16 vCPUs (AMD EPYC).", "r²SCAN+rVV10 single point with density of states (12 atoms, 80 k-points, 640-point k-mesh for the density of states): 19 s on 16 vCPUs (AMD EPYC).", "r²SCAN+rVV10+SOC single point with density of states (12 atoms, 80 k-points, 640-point k-mesh for the density of states): 60 s on 16 vCPUs (AMD EPYC).", "Together these used 44 vCPU-minutes."]}}